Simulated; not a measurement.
{"formula": "CsCl", "space_group": "Pm-3m", "property": "relaxed structure and ground state", "method": {"name": "revPBE", "program": "dft", "in_general": "The crystal is relaxed with density functional theory in a plane-wave PAW code, using revPBE, a GGA functional, with spin. DFT starts from a learned potential's guess (PET-MAD or PET-OMat) where that lies near the starting structure, and from the starting structure too where the guess goes far. A few collinear magnetic orders are tried wherever a moment survives, and the relaxation keeps the starting symmetry unless such an order lowers it. All this is at 0 K, for perfectly ordered crystals, without zero-point energy, spin–orbit coupling, a Hubbard U or long-range dispersion forces."}, "values": {"volume_Å3_per_atom": 41.05, "density_g_per_cm3": 3.4, "formation_energy_eV_per_atom": -1.875, "band_gap_eV": 4.88, "least_direct_gap_eV": 4.88, "magnetic_order": "none"}, "structure": {"cell": {"a": 4.346}, "sites": [["Cs", "1a", 0, 0, 0], ["Cl", "1b", 0.5, 0.5, 0.5]], "relaxed_in": "revPBE", "starting_structure": "a measured one from the Crystallography Open Database", "before_relaxation": {"space_group": "Pm-3m", "cell": {"a": 4.115}, "sites": [["Cs", "1a", 0, 0, 0], ["Cl", "1b", 0.5, 0.5, 0.5]]}}, "measured": ["Measured at an unlisted temperature: a = 4.123 Å (Wyckoff, Crystal Structures, volume 1, 1963; COD 9008789). The relaxed volume is 17.1% larger.", "The calculation began from the structure of COD 9009743 (the Crystallography Open Database).", "That cell is probably in kX units, and so 0.2% too short, which makes its volume 0.6% too small."], "notes_on_the_results": {"notes": ["Relaxed CsCl: space group Pm-3m, 2 atoms in the primitive cell, 41.05 Å³ per atom, 3.40 g/cm³", "Neighbours: Cs has 8 Cl at 3.76 Å [CsCl₈ cube]. Cl has 8 Cs at 3.76 Å.", "Formation energy: −1.875 eV per atom, from bcc Cs (space group Im-3m) and Cl₂ molecules.", "Magnetism: no moments survive from a start with parallel spins.", "Band gap (revPBE): 4.88 eV, direct, at Γ. The valence bands are as high at M, to within 0.01 eV."]}, "run_times": {"this_calculation": ["revPBE single point (2 atoms, 128 k-points, spin-polarised): 3 s on 4 vCPUs (Intel Xeon).", "revPBE relaxation, 2 runs (2 atoms): 5 s (500 k-points, 2 steps) and 10 s (128 k-points, 5 steps) on 4 vCPUs (Intel Xeon).", "revPBE single point with band energies, 2 runs (2 atoms, 108 k-points): 1 s (bands at 12 k-points) and 3 s (bands at 48 k-points) on 4 vCPUs (Intel Xeon).", "Together these used 88 vCPU-seconds."]}}